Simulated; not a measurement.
{"formula": "CeRuSi2", "space_group": "P2_1/m", "property": "magnetic ordering temperature, exchange couplings and magnons", "method": {"name": "r²SCAN linear response, with a classical Monte Carlo", "program": "The DFT code and UppASD 6.0.2"}, "notes": ["The spins are turned slightly, with all the electrons free to relax, and the energy is mapped on E = −Σ J e·e over pairs of unit vectors, so a positive J favours parallel spins.", "The response is on a k-mesh of 288 points, with 172 empty bands and a smearing of 0.1 eV.", "The Curie–Weiss temperature is much rougher than an ordering temperature, and can have the wrong sign where couplings compete.", "The remaining notes are on the crystal's structure and ground state.", "r²SCAN leaves the 4f electron of trivalent Ce at the Fermi level, which can make an insulator a metal. A partly filled 4f shell has several states in r²SCAN, and a calculation can end in one that is up to 0.1 eV per atom above the lowest.", "r²SCAN can give a metal moments that are too large, or that the real one lacks, and can choose the wrong order."], "caution": "Some of these results are doubtful; see the notes after them.", "structure": {"cell": {"a": 4.459, "b": 4.106, "c": 8.271, "beta": 102.77}, "sites": [["Ce", "2e", 0.0929, 0.25, 0.2021], ["Ru", "2e", 0.385, 0.25, 0.6126], ["Si", "2e", 0.4632, 0.25, 0.9086], ["Si", "2e", 0.8327, 0.25, 0.506]], "relaxed_in": "r²SCAN", "starting_structure": "a calculated one from the Materials Project"}, "values": {"neel_temperature_K": null}, "measured": ["The measured magnetic order of its Ce atoms is ferromagnetic, down to 4.2 K, by magnetisation and muon spectroscopy, on a polycrystal (Nikiforov et al., arXiv:1204.4903, 2012).", "The measured Curie temperature is 11.7 K, by magnetisation, heat capacity and resistivity, on a polycrystal (Nikiforov et al., arXiv:1204.4903, 2012).", "A real order can be non-collinear, or repeat over a longer distance than any of the few arrangements that are calculated."], "ground_state": {"method": "r²SCAN", "program": "dft", "energy_above_hull_meV_per_atom": 0, "magnetic_order": "antiferromagnetic"}, "notes_on_the_results": {"notes": ["Because of the f moments of Ce, none of the figures below is given as a value.", "In this calculation it is a metal. Its spins are Ce 0.82 μB, with what they induce around them. Spin–orbit coupling is left out, and the functional describes the f moments of Ce badly, so what follows may be far from the truth.", "The chief couplings in meV, each with the first atom's number of such neighbours and how their spins lie: Ce–Ce −1.95 (2 at 3.85 Å, opposed), −0.12 (2 at 4.11 Å, parallel), −1.93 (2 at 4.46 Å, opposed), +0.89 (2 at 5.96 Å, parallel), −1.50 (4 at 6.06 Å, opposed), +0.48 (2 at 8.22 Å, parallel), +0.10 (2 at 8.22 Å, opposed), −0.07 (2 at 8.22 Å, parallel). They are chosen by strength, number and nearness, and the strongest left out is Ce–Ce +0.49 (2 at 8.32 Å, parallel).", "All of one atom's couplings add up to: Ce +17.6 meV. In such a sum each counts as positive where it favours this order. The model fades them out between 7 and 14 Å, and each sum is of the faded ones, though the chief couplings are given whole. In the model, parallel spins lie 14 meV per spin above this order, with the structure held.", "In the model this order is stable against every small turn, so no spiral, canting or other order lies lower.", "In a classical Monte Carlo (UppASD) it orders at 53 K, against 68 K in mean field. Moments this small change their size as they turn, which the model leaves out, so the temperatures may be wrong by a factor of two or more. The Curie–Weiss temperature is −39 K.", "Magnons, by UppASD's linear spin-wave theory without anisotropy: their band is 50 meV wide, and long waves travel at 23 km/s in the fastest direction and 8.3 in the slowest. The higher magnons would be broadened by the electrons' spin flips."]}, "run_times": {"this_property": ["r²SCAN single point (16 atoms, 48 k-points, spin-polarised, light settings): 62 s on 4 vCPUs (AMD EPYC).", "r²SCAN single point with exchange couplings (16 atoms, 288 k-points, spin-polarised): 39 min on 16 vCPUs (AMD EPYC).", "UppASD, classical Heisenberg Monte Carlo temperature scan with the model's ground state and spin waves (4 spins and 312 couplings per cell, supercells of some thousands of spins): 26 s on 16 vCPUs (AMD EPYC).", "Together these used 11 vCPU-hours."]}}